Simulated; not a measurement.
{"formula": "HfMoO4", "space_group": "C2/m", "property": "surface energy and band edges", "of": {"face": "(1 1 0)", "terminations": ["O, with Mo at 0.90 Å beneath it as cut", "O, with Hf at 0.94 Å beneath it as cut"]}, "method": {"name": "r²SCAN+U (U = 2.7 eV on Mo) on a slab, with HSE06 for the band edges that are marked so", "program": "dft", "known_error": "Magnets with a gap are untested, and on ten faces of other crystals ionisation energies were on average 0.8 eV too low in r²SCAN and 0.4 eV off in HSE06, and up to 1.7 and 1.1 too low. No slab in those tests had a U."}, "notes": ["Those differ slightly, which adds to the error of any difference between the runs, and can by itself fail a check.", "The slab was started in the crystal's magnetic order, and no other was tried at the face.", "The band edges are the crystal's own, and leave out the face's states in the gap, which either side may hold.", "The moments are sizes, for each element's outermost atoms, however deep those lie. Each is within a sphere whose radius is about 0.4 of its atom's shortest bond, so a change in that bond at the face changes the value by that alone.", "The cut breaks 6.5 Hf–O (2.09 Å) and 6.5 Mo–O (2.03 Å) bonds per nm², for the two new faces together.", "The slab's two sides differ, so its energy and stress are their means, and any pair of numbers is in the order of the terminations.", "The slab is bare and stoichiometric. A learned potential (PET-OMat) chose its cut and starting positions, from which r²SCAN+U relaxed it, with its middle held. A reconstruction may have been missed.", "The values leave out spin–orbit coupling.", "The remaining notes are on the crystal's structure and ground state.", "The gap in r²SCAN+U may be too narrow, but a U on Mo or W can also open a gap in a crystal that is really a metal.", "r²SCAN+U can choose the wrong magnetic order, or give one to a crystal that really has none.", "With a U, an order of the d orbitals can distort a crystal far more than it really does."], "caution": "Some of these results are doubtful; see the notes after them.", "structure": {"cell": {"a": 6.747, "b": 6.711, "c": 3.216, "beta": 91.38}, "sites": [["Hf", "2a", 0, 0, 0], ["Mo", "2d", 0, 0.5, 0.5], ["O", "4h", 0, 0.1975, 0.5], ["O", "4i", 0.3098, 0, 0.0119]], "relaxed_in": "r²SCAN+U (U = 2.7 eV on Mo)", "starting_structure": "a calculated one from the Alexandria database", "slab": {"atoms": 36, "thickness_A": 28.5, "surface_cell": {"a": 3.22, "b": 4.76, "gamma": 89.0}}}, "values": {"mean_surface_energy_J_per_m2": 1.48, "ionisation_energy_eV": [6.19, 6.74], "electron_affinity_eV": [4.65, 5.19], "ionisation_energy_hse06_eV": [6.21, 6.66], "electron_affinity_hse06_eV": [4.45, 4.9], "filled_surface_states_above_valence_top_eV": 0.37, "mean_tensile_surface_stress_averaged_over_directions_N_per_m": 1.1, "outer_atoms_move_out_from_slab_middle_A": [{"O": 0.08}, {"O": 0.04}], "moment_within_spheres_of_topmost_atoms_μB": [{"Mo": 1.08}, {"Mo": 1.1}], "their_moment_within_spheres_in_the_crystal_μB": [{"Mo": 1.15}, {"Mo": 1.15}]}, "ground_state": {"method": "r²SCAN+U", "program": "dft", "energy_above_hull_meV_per_atom": 56, "magnetic_order": "antiferromagnetic"}, "notes_on_the_results": {"notes": ["In HSE06 the crystal and the slab may have their open shells in different states, so its band edges are less sure.", "In the slab's middle, the orbitals that have a U started from the crystal's own filling. Near its faces they went on from a thinner slab's, which had started from that too. The free atoms were slightly shaken. Some or all of the outer Mo ions ended in another filling than the crystal's. The outer ions' other fillings weren't searched, and one may lie lower.", "The remaining notes are on the crystal's structure and ground state.", "The crystal's relaxation began in space group Cmmm with 6 atoms in the primitive cell, and didn't keep that symmetry.", "A U works against bonds between atoms of Mo or W, and favours moments in their place. In this crystal, atoms of Mo or W have moments, and their polyhedra share edges or faces. Not all such neighbours really bond. But if these do, their moments, their couplings and the gap may be false, and a form with shorter bonds may be more stable. An oxide may also seem much more stable than it is: of 36 with such moments, the U lowered the energy above the hull in 28, and by over 100 meV per atom in 11."]}, "run_times": {"this_property": ["The learned potential PET-OMat, first guess at the structure, which DFT may not use (12 atoms): 22 s on 4 vCPUs (AMD EPYC).", "The learned potential PET-OMat, screening and relaxations of candidate slabs, 3 runs (at most 96 atoms): from 57 s (1 face) to 4.2 min (14 faces) on 16 vCPUs, summing to 6.9 min.", "r²SCAN+U relaxation in a fixed cell, 9 runs (spin-polarised): from 28 s (12 atoms, 105 k-points, 7 steps) to 28 min (96 atoms, 6 k-points, cell with vacuum, 15 steps) on 16 vCPUs (Intel Xeon), summing to 43 min.", "r²SCAN+U single point, 12 runs (spin-polarised): from 10 s (12 atoms, 105 k-points) to 4.0 min (96 atoms, 15 k-points, cell with vacuum) on 16 vCPUs (Intel Xeon), summing to 14 min.", "r²SCAN+U single point with band energies, 2 runs (spin-polarised, cell with vacuum): 2.9 min (36 atoms, 35 k-points, bands at 53 k-points) and 7.0 min (72 atoms, 14 k-points, bands at 29 k-points) on 16 vCPUs (Intel Xeon).", "r²SCAN+U single point with band energies (12 atoms, 60 k-points, bands at 1 k-point, spin-polarised): 23 s on 4 vCPUs (Intel Xeon).", "HSE06 single point with band energies (12 atoms, 60 k-points, bands at 6 k-points, spin-polarised): 44 s on 16 vCPUs (AMD EPYC).", "PBEsol+U single point, 2 runs (12 atoms, 18 k-points, spin-polarised): 5 to 6 s each on 4 vCPUs (AMD EPYC).", "PBEsol+U search for the lowest filling of the orbitals (12 atoms, 18 k-points, spin-polarised, light settings): 18 s on 4 vCPUs (AMD EPYC).", "HSE06 single point with band energies (12 atoms, 60 k-points, bands at 6 k-points, spin-polarised): 2.9 min on 16 vCPUs (AMD EPYC).", "HSE06 single point, 2 runs (spin-polarised, cell with vacuum): 7.2 min (24 atoms, 12 k-points) and 36 min (48 atoms, 4 k-points) on 16 vCPUs (Intel Xeon).", "Together these used 32 vCPU-hours.", "These runs were for 3 cuts of its faces together."]}}